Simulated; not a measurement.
{"formula": "Ca(VO)2(PO4)2·4H2O", "space_group": "P1", "property": "effective masses", "method": {"name": "r²SCAN+U without spin–orbit coupling or phonons, as the bare bands' conductivity masses, averaged over each edge's carriers at 300 K", "program": "The DFT code and BoltzTraP2 26.3.1"}, "notes": ["A carrier's mass is the harmonic mean over directions.", "The distance to the next band is the least at one k-point, among the states within 0.1 eV of the edge.", "A density-of-states mass is that of one band with both spins which would hold as many carriers.", "The moments are held in their order, which a real crystal may have lost at 300 K. Another order, even of nearly the same energy, can halve or double a heavy mass.", "Values are capped at 50 mₑ. A heavier mass is only rough, and the interpolation's noise can make it far too light.", "These masses can depend strongly on the U, and with the same U two codes differed by a quarter in one of our tests. Real carriers in such a crystal may hop as small polarons, which are left out.", "Coordinates of k are in the reciprocal axes of the conventional cell.", "The remaining notes are on the crystal's structure and ground state.", "r²SCAN+U can choose the wrong magnetic order, or give one to a crystal that really has none.", "A U can give moments to a compound with one d electron that really has none, as it does the metal SrVO₃, and VO₂, whose ions really pair."], "caution": "Some of these results are doubtful; see the notes after them.", "structure": {"cell": {"a": 6.343, "b": 6.34, "c": 6.6, "alpha": 72.9, "beta": 85.94, "gamma": 89.7}, "sites": [["Ca", "1a", -0.01, -0.0043, -0.0034], ["V", "1a", 0.206, 0.5335, 0.3622], ["V", "1a", 0.6956, 0.9661, 0.5416], ["H", "1a", 0.1087, 0.5596, 0.9425], ["H", "1a", 0.2989, 0.7265, 0.8581], ["H", "1a", 0.3391, 0.2174, 0.0672], ["H", "1a", 0.3481, 0.2858, 0.8155], ["H", "1a", 0.5467, 0.9977, 0.9304], ["H", "1a", 0.6056, 0.7549, 0.0399], ["H", "1a", 0.8198, 0.469, 0.827], ["H", "1a", 0.8355, 0.4012, 0.077], ["P", "1a", 0.1962, 0.0015, 0.4631], ["P", "1a", 0.6968, 0.5018, 0.4464], ["O", "1a", -0.0005, 0.9774, 0.6214], ["O", "1a", 0.1722, 0.8594, 0.3121], ["O", "1a", 0.2017, 0.6625, 0.9832], ["O", "1a", 0.1996, 0.4609, 0.6148], ["O", "1a", 0.2256, 0.2383, 0.3134], ["O", "1a", 0.346, 0.1603, 0.9438], ["O", "1a", 0.3846, 0.9281, 0.5984], ["O", "1a", 0.5178, 0.5759, 0.2946], ["O", "1a", 0.6527, 0.8838, 0.9197], ["O", "1a", 0.6681, 0.2613, 0.5815], ["O", "1a", 0.7057, 0.6364, 0.6066], ["O", "1a", 0.7401, 0.0263, 0.2884], ["O", "1a", 0.8971, 0.3783, 0.9462], ["O", "1a", 0.9004, 0.5401, 0.2961]], "relaxed_in": "r²SCAN+U (U = 1 eV on V)", "starting_structure": "a calculated one from the Materials Project"}, "values": {"electron_mass_mₑ": 13, "electron_masses_by_direction_mₑ": {"at 6° from b": 8.4, "at 6° from a": 10, "normal to the ab plane": "over 50"}, "electron_density_of_states_mass_mₑ": 11, "effective_density_of_conduction_states_at_300_K_per_cm3": 9.8e+20, "conduction_bottom_at": "near k = (0.47, 0.51, 0.13)", "distance_to_the_next_conduction_band_of_its_spin_eV": 0.0, "distance_to_the_conduction_bottom_of_the_other_spin_eV": 0.75, "hole_mass_mₑ": 6.1, "hole_masses_by_direction_mₑ": {"at 14° from a": 3.8, "at 15° from b": 4.5, "normal to the ab plane": "over 50"}, "hole_density_of_states_mass_mₑ": 4.9, "effective_density_of_valence_states_at_300_K_per_cm3": 2.7e+20, "valence_top_at": "zone-boundary point k = (0, 0, 0.5)", "distance_to_the_next_valence_band_of_its_spin_eV": 0.11, "distance_to_the_valence_top_of_the_other_spin_eV": 1.48}, "ground_state": {"method": "r²SCAN+U", "program": "dft", "energy_above_hull_meV_per_atom": 0, "magnetic_order": "ferromagnetic", "kind_of_order_is_decided_in_this_method": false}, "notes_on_the_results": {"notes": ["Electrons, whose edge lies at a point near k = (0.47, 0.51, 0.13): 8.38 mₑ at 6° from b, 10.4 at 6° from a and 130 normal to the ab plane, with a harmonic mean of 13.5. Their density-of-states mass, that of one band with both spins which would hold as many carriers as all their valleys do, is 11.5 mₑ. At the edge's own wavevector, the next band of its spin lies 0.01 eV higher. Among the states within 0.1 eV of the edge, that vertical distance falls to zero. The other spin's edge lies about 0.75 eV higher.", "Holes, whose edge lies at the zone-boundary point k = (0, 0, 0.5): 3.81 mₑ at 14° from a, 4.45 at 15° from b and 250 normal to the ab plane, with a harmonic mean of 6.11. Their density-of-states mass, that of one band with both spins which would hold as many carriers as all their valleys do, is 4.93 mₑ. At the edge's own wavevector, the next band of its spin lies 0.21 eV lower. Among the states within 0.1 eV of the edge, that vertical distance falls to about 0.11 eV. The other spin's edge lies about 1.48 eV lower.", "The gap of these bands, 2.07 eV, is well under HSE06's, 3.76, but HSE06 can overstate the gaps of such compounds, so either may be the nearer.", "The remaining notes are on the crystal's structure and ground state.", "The magnetic order is undecided, since the lowest states are too close to rank with confidence."], "on_the_method": {"known_error": "We have no test on magnets or on bands as narrow as its electrons' and holes', whose masses depend strongly on the functional and the U, and whose real carriers often hop as small polarons."}}, "run_times": {"this_property": ["r²SCAN+U single point with band energies, 5 runs (27 atoms, 180 k-points, spin-polarised): from 38 s (bands at 1 k-point) to 1.9 min (bands at 320 k-points) on 16 vCPUs (AMD EPYC), summing to 6.4 min.", "BoltzTraP2, band interpolation and Boltzmann transport (27 atoms, 6 bands, 394 irreducible k-points): 4 s on 4 vCPUs (AMD EPYC).", "Together these used 1.7 vCPU-hours."]}}